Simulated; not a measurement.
{"formula": "LiPu3Br8", "space_group": "R-3m", "property": "relaxed structure and formation energy", "method": {"name": "r²SCAN+rVV10", "program": "dft", "known_error": "On compounds of Pa to Cm in our tests, with or without rVV10, it missed over 50 measured formation enthalpies by 0.07 to 0.08 eV per atom and 147 volumes by 2.2% on average."}, "notes": ["A learned potential took the relaxation's first steps, and DFT finished it. No distortion of lower symmetry was looked for, except any that an order of spins or orbitals brings, so the crystal may be unstable against one.", "The values with spin–orbit coupling rest on a further run, with no atom moved and the spins started along c. All the others leave it out. With Pa to Cm we haven't tested the coupling's effect on the formation energy against measurement, and it can differ much between functionals and between programs.", "The hull is built from a list of measured and predicted phases of these elements, in the same method. Most of those were relaxed by a learned potential and then loosely by DFT, which in a few left the potential's cell as it was.", "In our tests the cohesive energies of Th to Cm missed by up to 1 eV per atom.", "The density takes Pu's mass number as 244.", "The states at the Fermi level are averaged over about 0.1 eV.", "A label such as Br1 counts that element's sites, in the structure's order.", "The formation energy is relative to bcc Li, distorted δ-Pu (not its usual form, antiferromagnetic in r²SCAN+rVV10, unlike the real metal) and solid Br₂.", "Our list of phases has no other structure of this formula, so none was compared.", "A partly filled 5f shell has several states in r²SCAN, and a calculation can end in one that is up to 0.1 eV per atom above the lowest, with another gap and another ranking of the magnetic orders. In our tests, r²SCAN's volumes for metals with moments on plutonium ran from 6% too small to 10% too large. In our tests, r²SCAN put plutonium's dihalides, Pu₂Cl₅ and Pu₂Br₅ 50 to 150 meV per atom below mixtures of the metal and the trihalide. That is doubtful, since a study of the phase diagram of Pu and PuCl₃ found no lower chloride (Los Alamos report LADC-5728).", "The moments on plutonium are the spins alone, without the orbital moment, which opposes the spin and is usually as large or larger. The real moments on plutonium, and their order, may be quite different, and in many such metals they vanish. With five 5f electrons plutonium's real moment is about 1 μB at most, and with six it is zero, so a larger spin here doesn't mean a larger real moment.", "Plutonium has no stable isotope, so this crystal is radioactive.", "DFT can miss strong correlation in the 5f bands of plutonium, so the real states at the Fermi level may be quite different.", "Without a U, r²SCAN+rVV10 can turn an insulating oxide or halide with moments into a metal.", "r²SCAN+rVV10 can give a metal moments that are too large, or that the real one lacks, and can choose the wrong order."], "caution": "Some of these results are doubtful; see the notes after them.", "structure": {"cell": {"a": 8.524, "c": 18.55}, "sites": [["Li", "3a", 0, 0, 0], ["Pu", "9e", 0.5, 0, 0], ["Br", "6c", 0, 0, 0.2444], ["Br", "18h", 0.159, 0.841, 0.0829]], "relaxed_in": "r²SCAN+rVV10", "before_relaxation": {"source": "a calculated one from the Alexandria database", "space_group": "R-3m", "cell": {"a": 8.516, "c": 20.592}, "sites": [["Li", "3a", 0, 0, 0], ["Pu", "9e", 0.5, 0, 0], ["Br", "6c", 0, 0, 0.2523], ["Br", "18h", 0.161, 0.839, 0.0758]]}}, "values": {"formation_energy_eV_per_atom": -1.842, "energy_above_hull_meV_per_atom": 36, "cohesive_energy_eV_per_atom": 3.89, "band_gap_eV": 0.0, "states_at_fermi_level_per_eV_per_atom": 0.47, "unenhanced_sommerfeld_coefficient_mJ_per_K2_per_mol_of_atoms": 1.11, "density_g_per_cm3": 5.88, "volume_Å3_per_atom": 32.42, "magnetic_order": "ferromagnetic", "kind_of_order_is_decided_in_this_method": false, "net_moment_μB_per_formula_unit": 17.0, "formation_energy_with_spin_orbit_eV_per_atom": -1.779, "band_gap_with_spin_orbit_eV": 0.0, "states_at_fermi_level_with_spin_orbit_per_eV_per_atom": 0.59, "dimensions_of_bonding": 2, "is_polar": false, "nearest_neighbours_Å": {"Li–Br": 2.81, "Pu–Br": 2.95}, "neighbours": {"Li": "6 Br at 2.81 Å [LiBr₆ octahedron]", "Pu": "6 Br (4 at 2.95 and 2 at 2.96 Å) [PuBr₆ octahedron, angles 82 to 98°]", "Br1": "3 Pu at 2.96 Å", "Br2": "1 Li at 2.81 Å and 2 Pu at 2.95 Å"}, "lowest_mixture_of_other_formulas": [{"formula": "Pu3Br7", "space_group": "P6_3mc", "share_of_atoms": 0.833, "formation_energy_eV_per_atom": -1.907, "structure_is_from": "Alexandria"}, {"formula": "LiBr", "space_group": "Fm-3m", "share_of_atoms": 0.167, "formation_energy_eV_per_atom": -1.736, "structure_is_from": "the Materials Project"}], "energy_above_that_mixture_meV_per_atom": 36}, "notes_on_the_results": {"notes": ["Through its 6 Br, Li shares edges with 6 Pu. Through its 6 Br, Pu shares edges with 2 Li and 4 Pu.", "The strongest bonds, judged by their lengths, form layers, and the shortest contact between those is Br–Br at 3.81 Å.", "The magnetic order is undecided, since the lowest states are too close to rank with confidence."]}, "run_times": {"relaxation_and_ground_state": ["The learned potential PET-OMat, first guess at the structure, which DFT may not use (12 atoms): 9 s on 4 vCPUs (Intel Xeon).", "r²SCAN+rVV10 single point, 4 runs (12 atoms, spin-polarised): from 75 s to 2.7 min (both of those: 4×4×4 k-mesh, light settings) on 4 vCPUs (Intel Xeon), summing to 8.2 min.", "r²SCAN+rVV10 single point, 11 runs (spin-polarised, light settings): from 30 s (24 atoms, 25 k-points) to 13 min (24 atoms, 32 k-points) on 16 vCPUs, summing to 53 min.", "r²SCAN+rVV10 relaxation, 5 runs (spin-polarised): from 50 s (12 atoms, 98 k-points, 2 steps) to 5.9 min (12 atoms, 108 k-points, 11 steps) on 16 vCPUs, summing to 14 min.", "r²SCAN+rVV10 single point, with its SCF unconverged (12 atoms, 4×4×4 k-mesh, spin-polarised, light settings): 2.0 min on 16 vCPUs (Intel Xeon).", "r²SCAN+rVV10 single point with band energies, 2 runs (12 atoms, 400 k-points, spin-polarised): 2.0 min (bands at 3 k-points) and 2.9 min (bands at 91 k-points) on 16 vCPUs (Intel Xeon).", "r²SCAN+rVV10 single point with density of states (12 atoms, 4×4×4 k-mesh, 8×8×8 k-mesh for the density of states, spin-polarised): 51 s on 16 vCPUs (Intel Xeon).", "r²SCAN+rVV10+SOC single point with density of states (12 atoms, 4×4×4 k-mesh, 8×8×8 k-mesh for the density of states): 5.5 min on 16 vCPUs (Intel Xeon).", "Together these used 22 vCPU-hours."]}}